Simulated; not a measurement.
{"formula": "NaPu(PO4)2", "space_group": "C2/m", "property": "orbital make-up of the electronic states", "method": {"name": "r²SCAN+U (U = 1 eV on Pu), with Löwdin's projections of the states", "program": "dft", "known_error": "We haven't tested it with a U on an f shell, and without a U another choice of orbitals often changes a share by 10 to 60% of itself, and typically moves a centre by 0.1 eV, or by 0.3 for an early metal's d and 0.7 for a metal's p."}, "notes": ["The DFT code projects the states on free atoms' orbitals, made orthogonal by Löwdin's method, and our own script averages over energy, so counts and shares are approximate.", "A shell's centre is the mean energy of the middle 80% of its filled states, over all its element's atoms, and its marks are the means around their 10% and 90% points. Its count includes its share of the bonds, so a formally empty shell has one too.", "What a shell has below the lowest energy that is counted, as in the 2s bands of N, O and F, is left out, so its count can be short.", "Energies are from the valence-band top, and states are counted down to −12 eV. A shell may have gaps between its marks, so its centre is a mean and needn't be a level. Weight in a distant band can pull a mark far out, and the centre too.", "The U lowers the filled states of the shell that it acts on and raises the empty ones, so these figures depend on its size.", "In reality the 5f states of Pu are much changed by spin–orbit coupling and by correlation, which are left out, so their figures are only a rough guide.", "The shares of the highest filled and the lowest empty state are means over any states that are degenerate with them. Those within 0.3 eV can differ, since a flatter band nearby can outweigh that state.", "The rest of the states lies in shells that aren't named, such as most elements' outer s, or in no orbital, as between the atoms. Most metals' empty p shells aren't projected on, so their neighbours' counts and shares take in part of that weight.", "The d shell of Pu is wide enough to take in part of the neighbours' states, so its weight in the filled states can be too high.", "The remaining notes are on the crystal's structure and ground state.", "r²SCAN+U can choose the wrong magnetic order, or give one to a crystal that really has none."], "caution": "The crystal's structure or ground state is in some doubt; see the notes after the results.", "values": {"filled_shells": {"Pu 6d": {"electrons_per_atom": 1.5, "centre_eV": -4.51, "lower_mark_eV": -7.7, "upper_mark_eV": -2.1}, "Pu 5f": {"electrons_per_atom": 4.6, "centre_eV": -2.4, "lower_mark_eV": -4.5, "upper_mark_eV": -1.0}, "P 3p": {"electrons_per_atom": 1.0, "centre_eV": -5.03, "lower_mark_eV": -6.6, "upper_mark_eV": -1.9}, "O 2p": {"electrons_per_atom": 4.9, "centre_eV": -2.93, "lower_mark_eV": -6.3, "upper_mark_eV": -0.7}}, "shares_within_0.3_eV_of_the_valence_band_top_percent": {"O 2p": 93, "Pu 5f": 3, "P 3p": 1, "the rest": 2}, "shares_within_0.3_eV_of_the_conduction_band_bottom_percent": {"Pu 5f": 83, "O 2p": 13, "the rest": 4}, "shares_of_the_highest_filled_state_percent": {"O 2p": 94, "Pu 5f": 3, "P 3p": 1, "the rest": 2}, "shares_of_the_lowest_empty_state_percent": {"Pu 5f": 94, "O 2p": 3, "P 3p": 1, "the rest": 2}, "other_spins_edge_below_the_valence_band_top_eV": 0.13, "other_spins_edge_above_the_conduction_band_bottom_eV": 0.53, "top_and_bottom_have_opposite_spins": false}, "structure": {"cell": {"a": 8.393, "b": 5.514, "c": 7.448, "beta": 91.49}, "sites": [["Na", "2a", 0, 0, 0], ["Pu", "2c", 0, 0, 0.5], ["P", "4i", 0.3499, 0, 0.2707], ["O", "4i", 0.2458, 0, 0.4432], ["O", "4i", 0.2574, 0, 0.0999], ["O", "8j", 0.0403, 0.2715, 0.7065]], "relaxed_in": "r²SCAN+U (U = 1 eV on Pu)", "starting_structure": "a calculated one from the Alexandria database"}, "ground_state": {"method": "r²SCAN+U", "program": "dft", "energy_above_hull_meV_per_atom": 94, "magnetic_order": "ferromagnetic", "kind_of_order_is_decided_in_this_method": false}, "notes_on_the_results": {"notes": ["The remaining notes are on the crystal's structure and ground state.", "The ground state's moments on plutonium are the spins alone, without the orbital moments that spin–orbit coupling brings. The real moments on plutonium, and their order, may be quite different, or they may vanish.", "The magnetic order is undecided, since the lowest states are too close to rank with confidence.", "The gap depends on the order: in r²SCAN+U and on the same k-points, another state, with opposed spins and no net moment, has a gap that is 0.05 eV wider.", "The electrons with a U may settle in several states, and this is the lowest that a search found in this cell."]}, "run_times": {"this_property": ["r²SCAN+U single point with density of states (12 atoms, 196 k-points, 1,152-point k-mesh for the density of states, spin-polarised): 63 s on 16 vCPUs (Intel Xeon)."]}}